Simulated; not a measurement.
{"formula": "Li2La3In4", "space_group": "C2/m", "property": "Bader charges", "method": {"name": "r²SCAN, with Bader's analysis of the density", "program": "our DFT code", "known_error": "In our tests on over 100 crystals, our DFT code's and VASP's mean charges of an element differed by 0.01 e in the median, and by about 0.3 e at most, in perchlorates, where our DFT code's match a calculation with all the electrons."}, "notes": ["Sites are numbered by element in the order of the structure's list, and are given only where an element's atoms differ by 0.05 e or more.", "A Bader charge is not an oxidation state: in a salt it's usually smaller, and in an alloy it also counts how the atoms share the space.", "Our own script averages the atoms' charges, and gives any maximum of the density on a bond between two like atoms of a non-metal or metalloid to those atoms.", "Electrons between the atoms, as in an electride, count as an atom's unless the density has a maximum there."], "caution": "The crystal's structure or ground state is in some doubt; see the notes after the results.", "structure": {"cell": {"a": 11.462, "b": 5.042, "c": 9.58, "beta": 117.05}, "sites": [["Li", "4i", 0.4048, 0, 0.7341], ["La", "2a", 0, 0, 0], ["La", "4i", 0.3283, 0, 0.3435], ["In", "4i", 0.036, 0, 0.368], ["In", "4i", 0.261, 0, 0.9186]], "relaxed_in": "r²SCAN", "starting_structure": "a calculated one from the Alexandria database"}, "values": {"mean_charges_e": {"Li": 0.84, "La": 1.17, "In": -1.3}, "charges_of_unlike_sites_e": {"La1": 1.11, "La2": 1.2, "In1": -1.53, "In2": -1.06}, "mean_basin_volumes_Å3": {"Li": 4.1, "La": 27.7, "In": 38.8}}, "ground_state": {"method": "r²SCAN", "program": "our DFT code", "energy_above_hull_meV_per_atom": 3, "magnetic_order": "antiferromagnetic", "kind_of_order_is_decided_in_this_method": false}, "notes_on_the_results": {"notes": ["The remaining notes are on the crystal's structure and ground state.", "The magnetic order is undecided, since the lowest states are too close to rank with confidence. DFT often gives a metal weak moments that the real one lacks, so this one's may not be real."]}, "run_times": {"this_property": ["Our DFT code, r²SCAN single point with Bader charges (18 atoms, 200 k-points, spin-polarised): 72 s on 16 vCPUs (AMD EPYC)."]}}